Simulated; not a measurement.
{"formula": "NiTe", "space_group": "P6_3/mmc", "property": "phonon spectrum", "method": {"name": "harmonic phonons by finite displacements in r²SCAN", "program": "The DFT code for the forces and phonopy 4.13 for the interpolation, with our own scripts for the force constants and sums", "known_error": "In our tests on crystals that r²SCAN makes magnetic metals, the highest optical frequency at Γ, without any longitudinal shift, was typically 4% from the measured one and at worst 19% (12 crystals), but it gave a stable ferromagnet (hcp Co) a large imaginary mode in two programs."}, "notes": ["The force constants are from frozen waves at 8 distinct wavevectors, on a superlattice that is at least 10 Å across.", "The electrons are smeared by 0.15 eV, which weakens any anomaly that comes from the Fermi surface.", "The sums over the modes are given whether or not the crystal survives to each temperature, and leave out anharmonicity, thermal expansion, the electrons' part and the spins' part.", "The k-points can move a metal's low modes far: in our tests a denser mesh raised one by half in one metal, and made a large imaginary one real in another.", "The spectrum is that of this magnetic state, and weak moments that the real metal lacks could hide an instability.", "An instability that the Fermi surface causes between the calculated wavevectors could be missed, as could a weak one to a uniform strain.", "The Debye temperature is that of a Debye spectrum with the same mean frequency, and can lie far from the usual one, which rests on the sound waves.", "The dispersion's lines are in the reciprocal axes of the conventional cell, and run from Γ up to the wave that doubles the primitive cell. A point with * is interpolated, which is least sure for the lowest branches, and can make a real mode imaginary.", "The values leave out spin–orbit coupling.", "The remaining notes are on the crystal's structure and ground state.", "A real form can lie above another if it is made at high pressure or temperature. DFT can also misrank two forms, as r²SCAN puts rutile above anatase, and hcp Co above bcc."], "caution": "The crystal's structure or ground state is in some doubt; see the notes after the results.", "values": {"has_imaginary_modes": false, "highest_frequency_cm-1": 201, "optical_frequencies_at_gamma_cm-1": [96, 96, 120, 120, 138, 152, 158, 158, 190], "frequencies_at_zone_boundary_cm-1": {"A": [61, 61, 61, 61, 105, 105, 152, 152, 152, 152, 163, 163], "M": [71, 82, 89, 103, 114, 117, 121, 134, 142, 147, 164, 201], "L": [80, 80, 84, 84, 133, 133, 141, 141, 143, 143, 173, 173]}, "dispersion_cm-1": {"(ζ, 0, 0)": {"ζ = 0": [0, 0, 0, 96, 96, 120, 120, 138, 152, 158, 158, 190], "ζ = 1/8*": [22, 26, 49, 101, 102, 121, 122, 135, 149, 159, 159, 192], "ζ = 1/4": [44, 48, 93, 111, 112, 120, 124, 125, 140, 160, 162, 195], "ζ = 3/8*": [63, 65, 105, 111, 118, 119, 119, 126, 133, 155, 163, 199], "ζ = 1/2": [71, 82, 89, 103, 114, 117, 121, 134, 142, 147, 164, 201]}, "(ζ, ζ, 0)": {"ζ = 0": [0, 0, 0, 96, 96, 120, 120, 138, 152, 158, 158, 190], "ζ = 1/6*": [51, 63, 100, 111, 119, 120, 123, 124, 136, 158, 162, 196], "ζ = 1/4": [77, 91, 107, 110, 111, 121, 128, 130, 133, 151, 159, 198], "ζ = 1/3*": [97, 97, 102, 102, 115, 115, 136, 136, 143, 143, 152, 198], "ζ = 1/2": [71, 82, 89, 103, 114, 117, 121, 134, 142, 147, 164, 201]}, "(0, 0, ζ)": {"ζ = 0": [0, 0, 0, 96, 96, 120, 120, 138, 152, 158, 158, 190], "ζ = 1/8*": [18, 18, 29, 91, 91, 125, 125, 140, 149, 158, 158, 188], "ζ = 1/4*": [34, 34, 57, 82, 82, 136, 136, 139, 145, 158, 158, 183], "ζ = 3/8*": [49, 49, 72, 72, 82, 124, 145, 145, 153, 156, 156, 174], "ζ = 1/2": [61, 61, 61, 61, 105, 105, 152, 152, 152, 152, 163, 163]}}, "density_of_states": {"bin_width_cm-1": 20, "percent_of_modes": [0, 1, 3, 9, 14, 15, 24, 20, 6, 6, 0]}, "mean_frequency_cm-1": 123, "mean_frequency_by_element_cm-1": {"Ni": 131, "Te": 114}, "debye_temperature_of_the_mean_frequency_K": 235, "widest_gap_cm-1": 0, "zero_point_energy_meV_per_atom": 22.8, "vibrational_free_energy_meV_per_atom": {"50 K": 22, "100 K": 17, "200 K": -7, "298 K": -43, "600 K": -197, "1000 K": -462}, "vibrational_entropy_J_per_K_mol_atoms": {"50 K": 4.8, "100 K": 15.3, "200 K": 30.2, "298 K": 39.7, "600 K": 56.9, "1000 K": 69.6}, "isochoric_heat_capacity_J_per_K_mol_atoms": {"50 K": 10.3, "100 K": 19.2, "200 K": 23.3, "298 K": 24.2, "600 K": 24.7, "1000 K": 24.9}, "isochoric_specific_heat_at_298_K_J_per_g_K": 0.26, "mean_on_site_force_constant_N_per_m": {"Ni": 64, "Te": 107}, "rms_displacement_along_one_axis_at_298_K_Å": {"Ni": 0.102, "Te": 0.084}, "rms_displacement_along_one_axis_at_0_K_Å": {"Ni": 0.049, "Te": 0.036}, "rms_displacement_by_axis_at_298_K_Å": {"Ni": {"c": 0.097, "perpendicular to c": 0.105}, "Te": {"c": 0.092, "perpendicular to c": 0.08}}}, "measured": ["Measured: heat capacity 12.22 cal/(mol K) (300 K).", "Measured: heat capacity 12.554 cal/(mol K) (298 K).", "Measured: standard entropy 80.1 J/(mol K) (298 K).", "Measured: standard entropy 80.1 J/(mol K), or 40 J/(K·mol of atoms) (298 K).", "Measured: standard entropy 40.02 J/(K·mol of atoms) (NiAs type, 298 K)."], "structure": {"cell": {"a": 4.007, "c": 5.321}, "sites": [["Ni", "2a", 0, 0, 0], ["Te", "2c", "1/3", "2/3", 0.25]], "relaxed_in": "r²SCAN", "starting_structure": "a calculated one from the Materials Project"}, "ground_state": {"method": "r²SCAN", "program": "dft", "energy_above_hull_meV_per_atom": 46, "magnetic_order": "antiferromagnetic", "kind_of_order_is_decided_in_this_method": false}, "notes_on_the_results": {"notes": ["The zone's boundary is listed only where a wave doubles the cell. The softest mode there has 58% of its kinetic energy on Te and 42% on Ni, and moves the atoms mostly perpendicular to c. Ni moves furthest.", "The spectrum has no gap wider than 6 cm⁻¹.", "The forces are those of its calculated antiferromagnetic order at 0 K.", "The remaining notes are on the crystal's structure and ground state.", "Another structure of this formula, one built by analogy with a form of NiSe, in space group R3m, lies 42 meV per atom below the crystal.", "The magnetic order is undecided, since the lowest states are too close to rank with confidence. DFT often gives a metal weak moments that the real one lacks, so this one's may not be real."]}, "run_times": {"this_property": ["r²SCAN single point, 19 runs (spin-polarised): from 18 s (4 atoms, 3,072 k-points) to 13 min (16 atoms, 768 k-points) on 16 vCPUs (AMD EPYC), summing to 95 min.", "phonopy, phonon spectrum and thermal properties from given force constants (4 atoms): 1 s on 4 vCPUs (AMD EPYC).", "phonopy, phonon density of states from given force constants (4 atoms): 1 s on 4 vCPUs (AMD EPYC).", "phonopy, phonon dispersion from given force constants (4 atoms): 1 s on 4 vCPUs (AMD EPYC).", "Together these used 25 vCPU-hours."]}}